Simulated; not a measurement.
{"formula": "Y3NiIr2In3", "space_group": "P-62m", "property": "Mössbauer parameters", "of": {"nucleus": "193Ir"}, "method": {"name": "r²SCAN", "program": "dft", "known_error": "These runs use's own PAW data, which differ from the ground state's."}, "notes": ["Spin–orbit coupling is left out, which can move the gradients at and beside Ir and In. In our tests it moved some heavy elements' by next to nothing, and Bi's in Bi₂Se₃ by over half."], "structure": {"cell": {"a": 7.486, "c": 3.829}, "sites": [["Y", "3f", 0.4121, 0, 0], ["Ni", "1a", 0, 0, 0], ["Ir", "2d", "1/3", "2/3", 0.5], ["In", "3g", 0.7529, 0, 0.5]], "relaxed_in": "r²SCAN", "starting_structure": "a calculated one from the Open Quantum Materials Database"}, "values": {"sites": {"Ir": {"isomer_shift_mm_per_s": 1.38, "quadrupole_splitting_mm_per_s": 4.49, "Vzz_1e21_V_per_m2": 29.1, "asymmetry": 0, "Vzz_axis": "along c"}}}, "ground_state": {"method": "r²SCAN", "program": "dft", "energy_above_hull_meV_per_atom": 0, "magnetic_order": "none"}, "notes_on_the_results": {"notes": ["The parameters are for atoms at rest. Velocities are for the γ ray of 73 keV. The splitting has the sign of eQVzz, for the ground level's tabulated quadrupole moment Q of +751 mb (Stone, IAEA, INDC(NDS)-0833, 2021).", "By Löwdin's projections in the DFT code, Ir's d orbitals hold 8.22 electrons, and dxy + dx²−y² − (dxz + dyz)/2 − dz² is −0.04, with z along the axis of Vzz. These counts move charge from anions to cations, so they compare only between sites with like neighbours, and to about 0.03 electron. A positive imbalance makes Vzz more positive, but uneven p orbitals, which aren't counted, often outweigh it.", "The isomer shift is against Ir metal, from the density at the nucleus by a straight line that is fitted to the measured shifts of 7 sites. So few sites make the known error itself unsure, and five of them are complex ions, which we calculated in salts of our own choice."]}, "run_times": {"this_property": ["r²SCAN single point with electric field gradients (9 atoms, 2,541 k-points): 70 s on 4 vCPUs (Intel Xeon).", "r²SCAN single point with electric field gradients on a coarser k-mesh as a check (9 atoms, 1,377 k-points): 2.1 min on 4 vCPUs (Intel Xeon).", "r²SCAN single point (9 atoms, 637 k-points): 33 s on 4 vCPUs (AMD EPYC).", "Together these used 15 vCPU-minutes."]}}